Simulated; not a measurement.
{"molecule": "cyclohexene", "what": "The cross section and rate for the ionisation of cyclohexene by electrons, with its polarisability, in the gas", "formula": "C6H10", "smiles": "C1=CCCCC1", "about": "Each species is calculated as one molecule in vacuum, in its lowest form found. Molecules are chosen to fill series, and some have never been made.", "series": ["The ions of unsaturated hydrocarbons, in the gas"], "method": {"structure": "The lowest form found of the neutral, a singlet, from starts that the learned potential OrbMol-v2 proposed. It was relaxed in ωB97X-D3(BJ), in PySCF.", "cross_section": "The binary-encounter-Bethe (BEB) model of Kim and Rudd (Phys. Rev. A 50, 3954), a formula with no fitted constant, on the binding and kinetic energies of Hartree–Fock orbitals from PySCF 2.15.1. Those are in def2-TZVP. The level with the largest share (100%) of the orbital that ωB97X-D3(BJ)'s ion lacks is moved to ωB97M-V's vertical ionisation energy, as is any that lies above that, and the others keep Hartree–Fock's energies, which are often too deep. The rates depend strongly on those levels, so they're rougher than the peak. It's the total over all the ions that a collision gives, but leaves out excitation followed by autoionisation. Orbitals of like energies are listed together.", "on_G₀W₀'s_levels": "The same sum, on ωB97X-D3(BJ)'s orbitals in that basis, with their binding energies from PySCF's G₀W₀ (density-fitted, by analytic continuation), and with no level moved. Each estimates a band of the photoelectron spectrum, without spin–orbit coupling, though beyond about 20 eV a real band often breaks up into satellites. Levels that DFT puts deeper than 40 eV only keep DFT's energies, and are marked so. A level's make-up is Löwdin's, in the free atoms' orbitals.", "dipole_and_polarisability": "ωB97M-V without its VV10 term, in PySCF, with all electrons in x2c-TZVPPall and diffuse functions. The polarisability is the electronic part alone, from the dipole in small static fields."}, "checks_against_measurements": ["On 13 measured peak cross sections of main-group molecules (etchants, CO2 and halides of Si, Ga, Ge and Sn), BEB on Hartree–Fock's levels is off by a mean of 1.54 Å² (20.6%), and it misses the limits that were set beforehand (20% in values, 50% in their differences, and 85% of those with the right sign). Its mean signed error is -9.8%, and its largest is 3.71 Å². Its differences between related molecules are 38% off, and 10 of the 11 that are clearly not zero have the right sign. On those 13, BEB on G₀W₀'s levels is off by 22.7%, and misses the limits too. On 7 more (alcohols, oxides of nitrogen and C2H2), which are too few to judge, the two are off by 12.5% and 20.6%, or 16.1% and 19.5% with a rough value for SiMe4.", "The rates, and the cross sections away from the peak, aren't checked.", "On 240 measured photoelectron bands up to 20 eV, of 50 small closed-shell molecules with no metal (matched in order), G₀W₀ is off by a mean of 0.24 eV (1.6%) and at most 1.0 eV, which passes the limit of 3% that was set beforehand. On 58 measured first bands of closed shells, many with heavy atoms, G₀W₀ is off by a mean of 0.15 eV (1.3%) and at most 0.5 eV, which passes the limit of 3% that was set beforehand. Radicals' aren't checked.", "On 16 measured polarisabilities (of hydrides, halides, three metallocenes and OsO4), ωB97M-V is off by a mean of 0.31 Å³ (3.6%), which passes the limit of 6% that was set beforehand, as do its trends. Its mean signed error is -2.2%, and its largest is 0.93 Å³. Its differences between related molecules are 11% off, and 23 of the 23 that are clearly not zero have the right sign."], "vertical_ionisation_energy_eV": {"ωB97M-V": 8.99, "PBE0-D3(BJ)": 8.89, "r²SCAN-D4": 8.8, "B2GP-PLYP-D3(BJ)": 9.07, "CCSD(T)": 9.27}, "Hartree–Fock_orbitals_[binding_eV,kinetic_eV,electrons]": [[9.3, 28.7, 2, "moved to the ionisation energy"], [11.8, 35.7, 2], [12.2, 36.3, 2], [12.6, 29.7, 2], [14.3, 29.8, 4], [14.6, 33.3, 2], [15.3, 34.6, 2], [15.8, 26.1, 2], [16.6, 26.6, 2], [18.1, 24.7, 2], [18.9, 31.1, 2], [22.1, 35.1, 2], [22.9, 37.0, 2], [27.2, 38.2, 4], [30.4, 35.6, 2], [305.3, 435.9, 12]], "BEB_cross_section_Å²": {"10 eV": 0.185, "12 eV": 0.569, "15 eV": 1.8, "20 eV": 4.87, "30 eV": 9.63, "50 eV": 13.7, "70 eV": 14.6, "100 eV": 14.2, "200 eV": 11.2, "500 eV": 6.57, "1000 eV": 3.97}, "its_peak": {"eV": 74, "Å²": 14.6}, "BEB_rate_coefficient_for_Maxwellian_electrons_m³_per_s": {"kT = 2 eV": {"value": 3.5e-16, "with_the_methods'_highest_and_lowest_ionisation_energies": [3.1e-16, 3.8e-16]}, "kT = 3 eV": {"value": 2.7e-15, "with_the_methods'_highest_and_lowest_ionisation_energies": [2.5e-15, 2.9e-15]}, "kT = 5 eV": {"value": 1.8e-14, "with_the_methods'_highest_and_lowest_ionisation_energies": [1.7e-14, 1.8e-14]}, "kT = 10 eV": {"value": 9.6e-14, "with_the_methods'_highest_and_lowest_ionisation_energies": [9.5e-14, 9.8e-14]}}, "on_G₀W₀'s_levels": {"G₀W₀_levels_[binding_eV,kinetic_eV,electrons,make-up]": [[9.3, 30.6, 2, "86% C 2p"], [11.1, 36.3, 2, "70% C 2p, 29% H 1s"], [11.5, 37.0, 2, "74% C 2p, 25% H 1s"], [11.9, 30.4, 2, "55% C 2p, 43% H 1s"], [13.4, 28.4, 2, "64% C 2p, 33% H 1s"], [13.4, 33.2, 4, "78% C 2p"], [14.1, 35.6, 2, "82% C 2p"], [14.7, 26.8, 2, "69% C 2p, 27% H 1s"], [15.4, 28.4, 2, "55% C 2p, 34% H 1s"], [16.7, 25.0, 2, "67% C 2p, 26% H 1s"], [17.3, 30.8, 2, "49% C 2p, 30% H 1s"], [19.7, 36.0, 2, "39% C 2p, 34% C 2s"], [20.3, 37.9, 2, "39% C 2p, 36% C 2s"], [23.6, 39.1, 4, "58% C 2s, 22% C 2p"], [26.1, 36.1, 2, "69% C 2s"], [279.4, 435.5, 12, "99% C 1s", "DFT's"]], "BEB_cross_section_Å²": {"10 eV": 0.118, "12 eV": 0.586, "15 eV": 2.23, "20 eV": 5.83, "30 eV": 11.2, "50 eV": 15.4, "70 eV": 16.3, "100 eV": 15.7, "200 eV": 12.3, "500 eV": 7.16, "1000 eV": 4.32}, "its_peak": {"eV": 72, "Å²": 16.3}, "BEB_rate_coefficient_for_Maxwellian_electrons_m³_per_s": {"kT = 2 eV": 3.8e-16, "kT = 3 eV": 3.1e-15, "kT = 5 eV": 2.1e-14, "kT = 10 eV": 1.1e-13}, "agreement": "Its first level, at 9.27 eV, is 3% above ωB97M-V's vertical ionisation energy. Its peak is 11% above that on Hartree–Fock's levels, and its rate at kT = 3 eV is 15% above theirs."}, "in_ωB97M-V": {"dipole_moment_D": 0.35, "mean_polarisability_Å³": 10.6}, "atoms_in_ωB97X-D3(BJ)_Å": "C 0.000 0.000 0.000; C -0.831 1.018 -0.245; C -2.331 0.865 -0.327; C -2.749 -0.603 -0.448; C -1.972 -1.472 0.543; C -0.468 -1.412 0.255; H 1.081 0.184 0.022; H -0.419 2.023 -0.399; H -2.792 1.319 0.571; H -2.716 1.447 -1.183; H -2.542 -0.956 -1.475; H -3.835 -0.706 -0.291; H -2.326 -2.515 0.511; H -2.160 -1.103 1.568; H -0.224 -2.039 -0.623; H 0.102 -1.845 1.096", "run_times": ["ωB97X-D3(BJ) relaxations of a neutral species, with its vibrations, and its single points in four functionals and with spin–orbit coupling, and its ions at that structure, its Hartree–Fock orbitals and its dipole in small fields, in PySCF (16 atoms): 337 s on 8 vCPUs (AMD EPYC).", "ωB97X-D3(BJ) single points of a neutral and its cation, with the neutral's Hartree–Fock orbitals and G0W0 levels, in PySCF (16 atoms): 58 s on 4 vCPUs (AMD EPYC)."]}